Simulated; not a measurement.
{"formula": "PtSe2", "space_group": "P-3m1", "property": "each d shell's own U and V, and the gap and moments with them", "method": {"name": "linear response for U and V in r²SCAN, starting from the crystal as relaxed in r²SCAN+rVV10", "program": "dft", "settings": {"element": "Pt"}, "run_in": "r²SCAN+U+V", "as_run": ["The DFT code calculated U and V by linear response in r²SCAN, without spin and with no atom moved, and repeated that until they were self-consistent."], "by_quantity": ["band gap: r²SCAN with its own U and V"], "in_general": "U, the repulsion within a d shell, and V, that with the ligands' p shells, come from their occupations' response to shifted levels, self-consistently in r²SCAN, on the ground state's structure and magnetic order. A U belongs to its functional and orbitals, here the 2+ ions'. Gaps missed measured ones by 0.4 eV on average in chlorides, bromides and chalcogenides, and 1 in oxides. MnF₂'s is over 3 eV too narrow. The DFT code calculates the states, their responses and each U and V. Our own scripts take means, gaps and orbitals' shares from its outputs, and the middle of any V that it gives only as a range.", "caveats": ["U and V are calculated, but the orbitals on which they act were chosen here partly for giving gaps nearer to some measured ones, perhaps including this crystal's."]}, "notes": ["The DFT code calculated U and V by linear response in r²SCAN, without spin and with no atom moved, and repeated that until they were self-consistent."], "structure": {"cell": {"a": 3.729, "c": 5.271}, "sites": [["Pt", "1a", 0, 0, 0], ["Se", "2d", "1/3", "2/3", 0.2464]], "relaxed_in": "r²SCAN+rVV10", "starting_structure": "a measured one from the Crystallography Open Database"}, "values": {"mean_U_by_linear_response_in_r²SCAN_in_eV": 5.32, "mean_V_to_the_ligands_by_linear_response_in_r²SCAN_in_eV": 0.48, "band_gap_by_r²SCAN+U+V_in_eV": 0, "band_gap_by_r²SCAN+U_with_its_own_U_and_no_V_in_eV": 0, "largest_moment_of_an_atom_by_r²SCAN+U+V_in_μB": 0}, "notes_on_the_results": {"notes": ["U: Pt 5.32 eV. V: Pt–Se 0.48 eV at 2.51 Å.", "Raising the d levels of one Pt atom drives electrons out of its shell at 0.268 per eV with the potential held, and at 0.115 once the other electrons have responded. U is roughly the difference of those two rates' reciprocals.", "Occupations of the natural d orbitals, out of 1: Pt, 8.59 electrons, 0.98 × 3, 0.68 × 2 of each spin.", "Band gap: U and V, the same U alone and plain r²SCAN all give none.", "Within 0.3 eV of the Fermi level the states are 60% Se p and 33% Pt d. Here d is counted on the 2+ ions' orbitals.", "The run has no spin, as the ground state has no moments, so its U can't open a Mott gap."]}, "run_times": {"this_calculation": ["r²SCAN+U+V self-consistent Hubbard parameters by DFPT with ground states and bands (3 atoms, 243 k-points, 36-point q-mesh): 9.6 min on 4 vCPUs (AMD EPYC)."]}}